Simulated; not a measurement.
{"formula": "Ag2In2TeS3", "space_group": "C2", "property": "surface energy and band edges", "of": {"face": "(1 1 -1)", "terminations": ["InS, with S at 0.15 Å beneath it as cut", "AgInTeS, with Ag at 1.92 Å beneath it as cut"]}, "method": {"name": "r²SCAN+rVV10 on a slab", "program": "dft"}, "notes": ["The cut breaks 4.0 In–S (2.48 to 2.50 Å), 2.0 Ag–S (2.56 Å) and 2.0 Ag–Te (2.79 Å) bonds per nm², for the two new faces together.", "The slab's two sides differ, so its energy and stress are their means, and any pair of numbers is in the order of the terminations.", "The slab is bare and stoichiometric. A learned potential (PET-OMat) chose its cut.", "The values leave out spin–orbit coupling.", "The remaining notes are on the crystal's structure and ground state.", "r²SCAN+rVV10 puts Cu's and Ag's filled d levels too high, so such a compound's gap is typically 0.6 to 1.1 eV too narrow, and can close."], "caution": "Some of these results are doubtful; see the notes after them.", "structure": {"cell": {"a": 13.012, "b": 5.93, "c": 6.091, "beta": 116.75}, "sites": [["Ag", "4c", 0.1423, 0, 0.8636], ["In", "4c", 0.1276, 0.4635, 0.3885], ["Te", "2a", 0, 0.7439, 0], ["S", "2b", 0, 0.2295, 0.5], ["S", "4c", 0.2488, 0.2185, 0.2667]], "relaxed_in": "r²SCAN+rVV10", "starting_structure": "a calculated one, made by putting other elements into a structure from the Materials Project or the Crystallography Open Database and relaxing it with the learned potential PET-OMat", "slab": {"atoms": 40, "thickness_A": 21.2, "surface_cell": {"a": 7.15, "b": 7.25, "gamma": 107.6}}}, "values": {"mean_surface_energy_J_per_m2": null, "ionisation_energy_eV": null, "electron_affinity_eV": null}, "ground_state": {"method": "r²SCAN+rVV10", "program": "dft", "energy_above_hull_meV_per_atom": 43, "magnetic_order": "none"}, "notes_on_the_results": {"notes": ["As cut, the slab has an electric field inside, from a polar cut or from charge that passes between its sides, and it wasn't relaxed. Another termination of this face needn't have one. Such a field tilts a slab's levels, and makes its energy depend on its thickness. So its figures are unreliable, and none is given as a value."], "on_the_method": {"known_error": "None applies, since it gives no value."}}, "run_times": {"this_property": ["The learned potential PET-OMat, first guess at the structure, which DFT may not use (8 atoms): 15 s on 4 vCPUs (Intel Xeon).", "The learned potential PET-OMat, screening and relaxations of candidate slabs, 4 runs (at most 128 atoms): from 37 s (1 face) to 6.4 min (15 faces) on 16 vCPUs, summing to 9.0 min.", "r²SCAN+rVV10 single point, 10 runs (cell with vacuum): from 8 s (24 atoms, 9 k-points) to 55 s (32 atoms, 20 k-points) on 16 vCPUs, summing to 5.0 min.", "r²SCAN+rVV10 single point, 6 runs: from 13 s (8 atoms, 140 k-points) to 2.3 min (24 atoms, 20 k-points, cell with vacuum) on 4 vCPUs, summing to 4.9 min.", "r²SCAN+rVV10 relaxation in a fixed cell (24 atoms, 16 k-points, cell with vacuum, 6 steps): 1.9 min on 4 vCPUs (Intel Xeon Platinum 8488C).", "r²SCAN+rVV10 relaxation in a fixed cell, 2 runs (32 atoms, 16 k-points, cell with vacuum, 6 steps): 40 to 75 s each on 16 vCPUs.", "r²SCAN+rVV10 relaxation in a fixed cell (24 atoms, 16 k-points, cell with vacuum, 6 steps): 5 s on one H100 GPU.", "r²SCAN+rVV10 single point with band energies, 2 runs (32 atoms, 20 k-points, bands at 29 k-points, cell with vacuum): 48 to 83 s each on 16 vCPUs.", "r²SCAN+rVV10 single point with band energies, 2 runs (8 atoms, bands at 1 k-point): 8 s (75 k-points) and 11 s (5×5×5 k-mesh) on 4 vCPUs (AMD EPYC).", "HSE06 single point with band energies (8 atoms, 75 k-points, bands at 2 k-points): 16 s on 16 vCPUs (AMD EPYC).", "HSE06 single point, 2 runs (24 atoms, 9 k-points, cell with vacuum): 52 to 53 s each on 16 vCPUs (AMD EPYC).", "Together these used 5.8 vCPU-hours and 5 s of an H100.", "These runs were for 6 cuts of its faces together."]}}